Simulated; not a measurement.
{"material": "amorphous SiO₂/largely crystalline HfO₂ with an oxide layer of 75% Y and 25% Sr", "family": "dipole layers between amorphous silica and largely crystalline hafnia", "design": {"dopant": "Sr", "codopant": "Y", "share": 75}, "added_cations_1e14_per_cm2": {"Sr": 1.81, "Y": 5.44}, "method": "Learned potentials made this structure. NEP89 quenched the two films, and PET-MAD relaxed them, and then, with every mass set to 25 u, melted the middle of the stack at 5000 K, held it at 3200 K for 4.5 ps, cooled it to 1400 K in 9 ps and then to 100 K, and relaxed it. r²SCAN at 500 eV (PAW, Γ point, dipole correction) then relaxed it for up to 12 steps, towards 0.12 eV/Å. Atoms tagged 0 stayed where the potentials put them, and those tagged 2 moved as one body. The undoped stacks' and crystalline oxides' values were calculated beforehand in the DFT code, with the same PAW files. A threshold shift is the vacuum step of a blank, which is the same stack with a layer of HfO₂, less this stack's.", "check_against_measurements": "This method missed its check: for six elements, differences between mean shifts were 0.32 V off, where 0.25 was allowed and predicting no change gives 0.44. That supports a large change's direction, and not its size. The other quantities are unchecked. Measured with Sr alone, in other stacks: the most negative of five caps of unknown dose (Kirsch et al., Applied Physics Letters, 2008), whose shifts were 0.25 to 0.6 V in size (Sivasubramani et al., VLSI Symposium 2007). Measured with Y alone, in other stacks: −0.14 V for 0.1 nm of its oxide, and −0.22 V for 0.7 nm (Zheng et al., IEEE Transactions on Electron Devices, 2022).", "limits": "There is no silicon channel, gate metal or fixed charge, and the layer was put at the interface by hand. The potentials have no explicit long-range electrostatics. PET-MAD's energies favour large dipoles more than r²SCAN's do, so it probably exaggerates differences between layers. The slab's free faces can set its gap. The melt's height is fixed by an assumed volume for each oxide, which the added thickness mostly repeats.", "note": "This is one small glass. Its step scatters from glass to glass by 0.6 to 1.2 V, depending on the layer, so only the mean of many is a prediction. A state's shares are as the DFT code divides it among the atoms, and another division would give other shares.", "zero_of_the_shifts": "The blank only adds HfO₂ to HfO₂, which should shift nothing, yet its vacuum step lies 0.26 ± 0.05 V from that of the stack with no layer, for an unknown cause. So the zero of these shifts is unsure by about that much, and those from the blank were mostly more negative than the measured ones.", "threshold_shift_of_all_cells_V": {"mean": -0.587, "standard_error": 0.08, "cells": 128, "mean_from_the_stack_with_no_layer": -0.322}, "r2SCAN": {"vacuum_step_hafnia_less_silica_eV": -0.889, "slab_gap_eV": 3.657, "highest_filled_state_shares": {"O": 0.94, "Si": 0.02, "Hf": 0.04, "Y": 0.0, "Sr": 0.0}, "lowest_empty_state_shares": {"O": 0.58, "Si": 0.04, "Hf": 0.03, "Y": 0.23, "Sr": 0.11}, "threshold_shift_V": -0.719, "largest_force_left_eV_per_angstrom": 0.097, "dopants": {"Sr": {"effective_coordination_number": 5.74, "oxygen_bond_angstrom": 2.624, "share_of_its_oxygens_on_Si": 0.92, "share_of_its_oxygens_on_Hf": 0.17}, "Y": {"effective_coordination_number": 4.86, "oxygen_bond_angstrom": 2.228, "share_of_its_oxygens_on_Si": 0.71, "share_of_its_oxygens_on_Hf": 0.38}}, "Si_O_Si_bridges": 39, "oxygens_on_one_Si": 18, "O_O_bonds": 0}, "structure_from_the_learned_potentials": {"cell_angstrom": [10.5, 10.5, 29.0], "elements": "O O O Si O Si O Si O O O Si Si O Si O Si O O Si O O O Si Si O O O Si Si O Si O Si O Si O Si O Si O O Si O Si O O O O Si O O O O O O O O O O Si O Si O Si O O O O O Si O Hf Hf O Hf O O O O O O Hf O Hf Hf O Hf O Hf O O O O O Hf Hf Hf O O Hf O Hf O O O O Hf Hf O O O Hf O O O Hf O O Hf O O O Hf O O O O O O Hf O Hf O O O Hf O O Hf O O Hf O Y Sr O Y O O O O Y O O O O Y O O Y Sr Y", "tags": "1110100110100011111010010000001110010101011001001011010100111100100011102221121221221211112211121112121211212121221211222122212121112122121212211111111111111111111", "positions_angstrom": [[2.475, 5.856, 9.931], [3.574, 1.852, 11.48], [4.856, 0.277, 9.85], [3.048, 6.274, 8.438], [5.6, 5.567, 9.596], [3.704, 4.766, 5.972], [3.866, 1.414, 7.483], [3.605, 0.316, 10.847], [2.786, 7.279, 12.223], [5.513, 8.206, 5.358], [6.761, 5.468, 11.999], [8.765, 9.824, 6.29], [5.03, 0.634, 8.3], [2.208, 0.648, 5.534], [3.702, 8.462, 12.932], [0.118, 0.955, 16.17], [5.645, 7.108, 9.009], [8.792, 8.856, 11.753], [8.845, 1.781, 9.729], [8.962, 6.721, 6.482], [5.184, 7.905, 13.098], [8.94, 5.704, 7.761], [10.147, 10.12, 5.446], [1.804, 6.261, 11.345], [7.987, 1.631, 8.277], [7.657, 6.452, 5.511], [0.04, 3.918, 8.918], [5.44, 9.821, 7.408], [5.764, 9.775, 5.801], [8.961, 4.293, 8.558], [3.732, 9.833, 12.089], [7.488, 0.388, 15.856], [0.729, 1.432, 8.753], [3.611, 1.467, 5.882], [2.461, 5.691, 5.369], [7.385, 7.946, 15.558], [8.666, 0.412, 7.48], [9.816, 1.99, 15.193], [1.766, 6.825, 7.616], [1.043, 10.381, 9.047], [6.324, 6.992, 7.555], [8.009, 4.456, 9.873], [4.953, 2.674, 12.093], [6.371, 1.542, 8.35], [6.106, 6.777, 5.95], [0.584, 9.245, 12.774], [8.414, 3.063, 7.628], [5.112, 5.533, 5.546], [0.412, 7.159, 11.195], [1.471, 6.856, 6.007], [6.352, 8.021, 10.084], [0.034, 9.59, 10.039], [4.819, 0.511, 5.206], [5.782, 3.294, 10.854], [8.879, 8.308, 6.886], [5.864, 1.737, 13.022], [3.632, 4.993, 7.593], [3.628, 3.132, 5.56], [1.522, 5.076, 12.395], [0.424, 2.373, 11.216], [10.37, 8.713, 11.425], [7.554, 6.822, 14.374], [1.202, 9.896, 5.952], [1.726, 8.403, 5.473], [6.552, 4.716, 10.591], [1.096, 9.805, 7.557], [4.09, 7.516, 8.636], [7.354, 10.024, 5.474], [0.073, 1.959, 13.771], [2.402, 10.379, 9.908], [10.444, 2.448, 9.708], [10.402, 6.494, 5.74], [4.083, 9.401, 23.36], [9.34, 9.396, 23.372], [5.23, 0.648, 23.794], [2.908, 9.634, 19.462], [9.421, 4.138, 20.088], [0.304, 2.396, 21.976], [2.861, 1.674, 14.624], [5.555, 5.9, 21.975], [5.226, 4.151, 23.79], [9.443, 5.476, 17.89], [4.079, 5.897, 23.36], [8.086, 2.396, 21.789], [5.98, 0.408, 18.357], [1.421, 0.648, 22.258], [4.615, 9.132, 18.54], [10.443, 7.412, 17.399], [1.606, 0.666, 20.115], [8.258, 5.801, 19.673], [0.306, 9.398, 21.977], [8.081, 5.9, 21.789], [6.894, 0.661, 20.143], [5.863, 0.661, 16.133], [1.613, 4.192, 20.158], [1.416, 7.647, 22.254], [5.619, 4.252, 18.197], [2.85, 2.387, 19.678], [9.489, 7.411, 19.61], [2.79, 0.653, 23.733], [0.202, 0.78, 18.269], [10.483, 7.642, 23.788], [2.791, 5.889, 19.562], [5.225, 7.648, 23.791], [5.332, 4.075, 16.183], [10.147, 9.317, 18.267], [8.044, 0.648, 23.751], [5.902, 7.571, 18.261], [4.08, 2.397, 23.362], [9.544, 2.525, 18.209], [2.829, 5.894, 21.771], [9.406, 0.656, 19.889], [1.417, 4.146, 22.255], [2.835, 9.409, 21.772], [7.573, 9.464, 15.031], [5.561, 9.401, 21.981], [8.144, 2.383, 19.669], [3.998, 3.971, 19.329], [2.786, 4.149, 23.728], [9.338, 2.394, 23.372], [0.301, 5.895, 21.972], [0.828, 8.531, 15.961], [8.04, 7.648, 23.746], [6.671, 4.148, 22.271], [10.483, 4.145, 23.79], [6.498, 2.448, 18.295], [2.833, 2.396, 21.772], [6.848, 4.176, 20.108], [2.787, 7.65, 23.723], [2.094, 10.254, 17.755], [8.619, 9.26, 19.687], [8.527, 7.582, 16.648], [9.335, 5.894, 23.371], [4.41, 6.252, 18.48], [8.04, 4.147, 23.745], [8.09, 9.406, 21.79], [0.262, 4.1, 18.569], [10.487, 0.645, 23.792], [2.166, 7.782, 19.974], [6.675, 0.649, 22.275], [6.97, 5.736, 17.98], [5.56, 2.398, 21.982], [6.67, 7.649, 22.272], [1.415, 5.905, 18.124], [0.992, 7.466, 14.128], [5.192, 5.791, 14.301], [8.288, 1.373, 14.802], [8.638, 5.308, 15.875], [4.182, 0.971, 19.286], [8.066, 0.593, 17.315], [0.001, 6.189, 15.521], [7.117, 9.198, 18.381], [1.991, 10.359, 15.578], [9.611, 3.472, 15.705], [1.583, 2.513, 18.147], [4.212, 3.715, 13.123], [5.928, 7.651, 16.214], [1.842, 2.908, 12.867], [6.866, 7.424, 20.132], [2.966, 8.647, 14.36], [7.058, 7.623, 12.049], [8.925, 0.94, 12.272], [4.86, 2.262, 14.952]]}, "structure_after_r2SCAN": {"cell_angstrom": [10.5, 10.5, 29.0], "elements": "O O O Si O Si O Si O O O Si Si O Si O Si O O Si O O O Si Si O O O Si Si O Si O Si O Si O Si O Si O O Si O Si O O O O Si O O O O O O O O O O Si O Si O Si O O O O O Si O Hf Hf O Hf O O O O O O Hf O Hf Hf O Hf O Hf O O O O O Hf Hf Hf O O Hf O Hf O O O O Hf Hf O O O Hf O O O Hf O O Hf O O O Hf O O O O O O Hf O Hf O O O Hf O O Hf O O Hf O Y Sr O Y O O O O Y O O O O Y O O Y Sr Y", "tags": "1110100110100011111010010000001110010101011001001011010100111100100011102221121221221211112211121112121211212121221211222122212121112122121212211111111111111111111", "positions_angstrom": [[2.424, 5.804, 9.881], [3.558, 1.903, 11.349], [4.902, 0.265, 9.854], [3.048, 6.274, 8.438], [5.596, 5.61, 9.588], [3.704, 4.766, 5.972], [3.866, 1.414, 7.483], [3.619, 0.346, 10.811], [3.004, 7.361, 11.912], [5.513, 8.206, 5.358], [6.761, 5.457, 11.968], [8.765, 9.824, 6.29], [5.03, 0.634, 8.3], [2.208, 0.648, 5.534], [3.814, 8.482, 12.799], [0.031, 0.86, 15.882], [5.652, 7.143, 8.999], [8.889, 9.012, 11.839], [8.86, 1.785, 9.716], [8.962, 6.721, 6.482], [5.332, 8.019, 12.91], [8.94, 5.704, 7.761], [10.147, 10.12, 5.446], [1.881, 6.345, 11.295], [7.987, 1.631, 8.277], [7.657, 6.452, 5.511], [0.04, 3.918, 8.918], [5.44, 9.821, 7.408], [5.764, 9.775, 5.801], [8.961, 4.293, 8.558], [3.712, 9.941, 12.113], [7.472, 0.429, 15.723], [0.754, 1.444, 8.721], [3.611, 1.467, 5.882], [2.461, 5.691, 5.369], [7.417, 7.999, 15.321], [8.666, 0.412, 7.48], [9.798, 2.077, 15.095], [1.766, 6.825, 7.616], [1.078, 10.4, 9.036], [6.324, 6.992, 7.555], [8.016, 4.474, 9.868], [4.932, 2.697, 11.957], [6.371, 1.542, 8.35], [6.106, 6.777, 5.95], [0.758, 9.313, 12.85], [8.414, 3.063, 7.628], [5.112, 5.533, 5.546], [0.482, 7.268, 11.293], [1.471, 6.856, 6.007], [6.416, 8.067, 10.018], [0.099, 9.649, 10.08], [4.819, 0.511, 5.206], [5.773, 3.312, 10.73], [8.879, 8.308, 6.886], [5.877, 1.743, 12.846], [3.632, 4.993, 7.593], [3.628, 3.132, 5.56], [1.633, 5.25, 12.462], [0.473, 2.412, 11.164], [10.465, 8.855, 11.517], [7.608, 6.883, 14.132], [1.202, 9.896, 5.952], [1.726, 8.403, 5.473], [6.548, 4.734, 10.551], [1.096, 9.805, 7.557], [4.09, 7.516, 8.636], [7.354, 10.024, 5.474], [-0.096, 2.148, 13.61], [2.47, 10.362, 9.828], [10.465, 2.448, 9.68], [10.402, 6.494, 5.74], [3.961, 9.307, 23.01], [9.218, 9.302, 23.022], [5.108, 0.554, 23.444], [2.79, 9.533, 19.107], [9.307, 4.044, 19.69], [0.182, 2.302, 21.625], [2.781, 1.651, 14.394], [5.434, 5.806, 21.625], [5.104, 4.057, 23.439], [9.384, 5.475, 17.605], [3.957, 5.803, 23.009], [7.964, 2.302, 21.439], [5.827, 0.3, 18.091], [1.299, 0.554, 21.907], [4.503, 9.028, 18.227], [10.428, 7.341, 17.183], [1.5, 0.579, 19.765], [8.182, 5.731, 19.346], [0.185, 9.304, 21.626], [7.959, 5.806, 21.438], [6.808, 0.535, 19.817], [5.831, 0.609, 15.908], [1.478, 4.089, 19.784], [1.294, 7.553, 21.903], [5.544, 4.197, 17.936], [2.741, 2.307, 19.338], [9.383, 7.364, 19.346], [2.668, 0.559, 23.382], [0.15, 0.675, 18.0], [10.361, 7.548, 23.437], [2.686, 5.771, 19.218], [5.104, 7.554, 23.44], [5.274, 4.042, 15.908], [10.096, 9.238, 17.996], [7.922, 0.554, 23.4], [5.802, 7.484, 17.938], [3.959, 2.303, 23.012], [9.484, 2.374, 17.935], [2.707, 5.8, 21.42], [9.332, 0.57, 19.628], [1.295, 4.052, 21.904], [2.713, 9.315, 21.422], [7.656, 9.544, 14.845], [5.439, 9.307, 21.63], [8.052, 2.264, 19.321], [3.892, 3.881, 19.011], [2.664, 4.055, 23.378], [9.216, 2.3, 23.021], [0.179, 5.801, 21.621], [0.905, 8.371, 15.778], [7.919, 7.554, 23.395], [6.549, 4.054, 21.921], [10.361, 4.051, 23.439], [6.352, 2.359, 18.003], [2.712, 2.302, 21.421], [6.736, 4.12, 19.763], [2.665, 7.556, 23.372], [2.033, 10.189, 17.397], [8.503, 9.223, 19.35], [8.53, 7.564, 16.401], [9.213, 5.8, 23.02], [4.328, 6.143, 18.167], [7.918, 4.053, 23.395], [7.968, 9.312, 21.439], [0.156, 3.99, 18.13], [10.365, 0.551, 23.442], [2.034, 7.675, 19.591], [6.554, 0.555, 21.924], [6.91, 5.669, 17.619], [5.438, 2.304, 21.631], [6.549, 7.555, 21.922], [1.374, 5.777, 17.738], [1.08, 7.284, 13.958], [5.154, 5.85, 14.12], [8.197, 1.585, 14.784], [8.577, 5.298, 15.622], [4.067, 0.863, 19.014], [8.014, 0.538, 17.205], [-0.081, 6.124, 15.225], [6.997, 9.103, 18.038], [1.858, 10.242, 15.191], [9.835, 3.524, 15.77], [1.529, 2.42, 17.773], [4.21, 3.724, 13.0], [5.932, 7.672, 15.895], [1.804, 2.96, 12.806], [6.734, 7.324, 19.788], [3.078, 8.451, 14.233], [7.21, 7.636, 11.953], [8.612, 1.108, 12.236], [4.793, 2.23, 14.782]]}, "run_times": ["melt and quench of 2 cells with the learned potential PET-MAD, 64 runs (163 atoms): 2,223 to 6,086 s each on 4 vCPUs (AMD EPYC, Intel Xeon).", "r²SCAN relaxation, 128 runs (163 atoms): 107 to 1,267 s each on 16 vCPUs (AMD EPYC, Intel Xeon).", "HSE06 single point, 4 runs (163 atoms): 440 to 743 s each on 16 vCPUs (AMD EPYC)."]}